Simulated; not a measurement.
{"formula": "Mg17PtAl11", "space_group": "Cm", "property": "relaxed structure and formation energy", "method": {"name": "r²SCAN", "program": "dft", "known_error": "On alloys and other crystals with few anions or none in our tests, it missed measured formation enthalpies by 0.05 eV per atom and volumes by 1.5% on average. Its competing phases and elements may have used any of our builds. Put on one zero, their energies agreed within 0.13 meV per atom in nine of ten, but about one magnetic run in fifty ended in another state."}, "notes": ["A learned potential took the relaxation's first steps, and DFT finished it. No distortion of lower symmetry was looked for, except any that an order of spins or orbitals brings, so the crystal may be unstable against one.", "The values with spin–orbit coupling rest on a further run, with no atom moved. All the others leave it out.", "The hull is built from a list of measured and predicted phases of these elements, in the same method. Most of those were relaxed by a learned potential and then loosely by DFT, which in a few left the potential's cell as it was.", "In our tests the cohesive energies of 22 transition metals missed by 0.4 eV per atom on average, and a compound carries its elements' errors in proportion.", "The states at the Fermi level are averaged over about 0.1 eV.", "A label such as Mg1 counts that element's sites, in the structure's order.", "The formation energy is relative to hcp Mg, fcc Pt and fcc Al.", "Our list of phases has no other structure of this formula, so none was compared.", "The relaxed crystal is itself among the listed phases, one from the Materials Project."], "structure": {"cell": {"a": 10.402, "b": 14.741, "c": 8.928, "beta": 125.07}, "sites": [["Mg", "2a", 0, 0, 0], ["Mg", "2a", -0.0007, 0, 0.6432], ["Mg", "2a", 0.3165, 0, 0.7053], ["Mg", "2a", 0.3493, 0, 0.3421], ["Mg", "2a", 0.6122, 0, 0.2802], ["Mg", "4b", 0.0164, 0.3015, 0.3121], ["Mg", "4b", 0.0458, 0.3606, 0.9981], ["Mg", "4b", 0.2007, 0.1994, 0.6811], ["Mg", "4b", 0.3291, 0.3313, 0.002], ["Mg", "4b", 0.3405, 0.345, 0.3865], ["Mg", "4b", 0.4433, 0.158, 0.5975], ["Pt", "2a", 0.8199, 0, 0.179], ["Al", "2a", 0.6408, 0, 0.8324], ["Al", "4b", 0.0848, 0.0905, 0.3583], ["Al", "4b", 0.1844, 0.1827, 0.1848], ["Al", "4b", 0.2258, 0.4083, 0.6317], ["Al", "4b", 0.2761, 0.0899, 0.9948], ["Al", "4b", 0.4982, 0.3179, 0.8111]], "relaxed_in": "r²SCAN", "before_relaxation": {"source": "a calculated one from the Materials Project", "space_group": "Cm", "cell": {"a": 10.508, "b": 14.814, "c": 8.986, "beta": 125.16}, "sites": [["Mg", "2a", 0, 0, 0], ["Mg", "2a", 0.0009, 0, 0.6478], ["Mg", "2a", 0.3159, 0, 0.7031], ["Mg", "2a", 0.348, 0, 0.339], ["Mg", "2a", 0.612, 0, 0.2804], ["Mg", "4b", 0.0168, 0.3014, 0.3117], ["Mg", "4b", 0.0461, 0.3611, 0.9973], ["Mg", "4b", 0.2014, 0.199, 0.681], ["Mg", "4b", 0.3299, 0.331, 0.0005], ["Mg", "4b", 0.3413, 0.3455, 0.3859], ["Mg", "4b", 0.4445, 0.1584, 0.5971], ["Pt", "2a", 0.818, 0, 0.1755], ["Al", "2a", 0.6389, 0, 0.8268], ["Al", "4b", 0.0853, 0.091, 0.3572], ["Al", "4b", 0.1854, 0.1829, 0.1839], ["Al", "4b", 0.227, 0.4077, 0.6315], ["Al", "4b", 0.2775, 0.0902, 0.995], ["Al", "4b", 0.4998, 0.3172, 0.8116]]}}, "values": {"formation_energy_eV_per_atom": -0.109, "energy_above_hull_meV_per_atom": 16, "cohesive_energy_eV_per_atom": 2.67, "band_gap_eV": 0.0, "states_at_fermi_level_per_eV_per_atom": 0.34, "unenhanced_sommerfeld_coefficient_mJ_per_K2_per_mol_of_atoms": 0.81, "density_g_per_cm3": 2.68, "volume_Å3_per_atom": 19.32, "magnetic_order": "none", "formation_energy_with_spin_orbit_eV_per_atom": -0.107, "band_gap_with_spin_orbit_eV": 0.0, "states_at_fermi_level_with_spin_orbit_per_eV_per_atom": 0.34, "dimensions_of_bonding": 3, "is_polar": true, "nearest_neighbours_Å": {"Pt–Al": 2.53, "Al–Al": 2.65, "Mg–Pt": 2.78, "Mg–Al": 2.86, "Mg–Mg": 2.96}, "neighbours": {"Mg1": "4 Mg (2 at 3.06, 1 at 3.13 and 1 at 3.18 Å), 1 Pt at 3.08 Å and 11 Al at 3.09 to 3.19 Å", "Mg2": "7 Mg at 2.98 to 3.51 Å, 8 Al (4 at 3.08, 2 at 3.10 and 2 at 3.41 Å) and 1 Pt at 3.43 Å", "Mg3, Mg6 and Mg8": "5 Al at 2.87 to 3.17 Å and 8 Mg at 3.02 to 3.51 Å", "Mg4": "7 Mg at 3.00 to 3.49 Å and 8 Al at 3.04 to 3.49 Å", "Mg5": "1 Pt at 2.78 Å, 4 Al (2 at 2.97 and 2 at 3.20 Å) and 8 Mg at 3.01 to 3.42 Å", "Mg7": "4 Al (1 at 2.88, 2 at 3.00 and 1 at 3.01 Å), 8 Mg (7 at 2.96 to 3.16 and 1 at 3.63 Å) and 1 Pt at 3.11 Å", "Mg9": "7 Mg at 2.96 to 3.63 Å, 5 Al at 2.97 to 3.08 Å and 1 Pt at 2.98 Å [3 more Al at 3.54 to 3.60 Å]", "Mg10": "4 Al at 2.86 to 3.18 Å, 1 Pt at 2.87 Å and 8 Mg at 2.98 to 3.37 Å", "Mg11": "5 Al at 2.88 to 3.21 Å and 8 Mg (7 at 3.00 to 3.16 and 1 at 3.54 Å)", "Pt": "3 Al (1 at 2.53 and 2 at 2.62 Å) and 9 Mg at 2.78 to 3.43 Å [distorted icosahedron]", "Al1": "1 Pt at 2.53 Å, 2 Al at 2.76 Å and 8 Mg at 2.88 to 3.13 Å", "Al2": "1 Pt at 2.62 Å, 2 Al at 2.67 and 2.68 Å and 9 Mg at 2.86 to 3.41 Å [distorted icosahedron]", "Al3, Al5 and Al6": "3 Al at 2.65 to 2.74 Å and 8 Mg at 2.87 to 3.20 Å", "Al4": "3 Al (1 at 2.68, 1 at 2.70 and 1 at 2.76 Å) and 9 Mg at 2.87 to 3.49 Å [distorted icosahedron]"}, "lowest_mixture_of_other_formulas": [{"formula": "Mg3Al2", "space_group": "P4_132", "share_of_atoms": 0.69, "formation_energy_eV_per_atom": -0.018, "structure_is_from": "OQMD"}, {"formula": "Mg2PtAl3", "space_group": "P6_3/mmc", "share_of_atoms": 0.207, "formation_energy_eV_per_atom": -0.542, "structure_is_from": "Alexandria"}, {"formula": "Mg", "share_of_atoms": 0.103}], "energy_above_that_mixture_meV_per_atom": 16}, "notes_on_the_results": {"notes": ["No moments survive from a start with parallel spins."]}, "run_times": {"relaxation_and_ground_state": ["The learned potential PET-MAD, first guess at the structure, which DFT may not use (29 atoms): 12 s on 4 vCPUs (AMD EPYC).", "r²SCAN single point, 4 runs (29 atoms): from 13 s (60 k-points, light settings) to 38 s (180 k-points) on 16 vCPUs (AMD EPYC), summing to 91 s.", "r²SCAN relaxation, 2 runs (29 atoms): 20 s (72 k-points, 5 steps) and 55 s (180 k-points, 4 steps) on 16 vCPUs (AMD EPYC).", "r²SCAN single point with band energies (29 atoms, 90 k-points, bands at 174 k-points): 84 s on 16 vCPUs (AMD EPYC).", "r²SCAN single point with density of states (29 atoms, 36 k-points, 288-point k-mesh for the density of states): 24 s on 16 vCPUs (AMD EPYC).", "r²SCAN+SOC single point with density of states (29 atoms, 36 k-points, 288-point k-mesh for the density of states): 2.0 min on 16 vCPUs (AMD EPYC).", "Together these used 1.8 vCPU-hours."]}}